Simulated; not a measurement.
{"formula": "Bi2ZrS5", "space_group": "Cmcm", "property": "spin–orbit splittings at the band edges", "method": {"name": "r²SCAN with spin–orbit coupling", "program": "dft", "known_error": "In our tests on 11 semiconductors with no atom heavier than tellurium, r²SCAN's split-off energies were typically 5% under the measured ones (in Carrier and Wei, arXiv:cond-mat/0403409), while its gaps are usually too narrow, and its spin splittings have had only one test against measurement (Sakano et al., arXiv:1205.3005)."}, "notes": ["The bands, and so the gap, were made self-consistent with spin–orbit coupling, with no atom moved.", "The crystal has an inversion, which with time reversal keeps every level twofold, so no band's spins are split.", "Coordinates of k are in the reciprocal axes of the conventional cell.", "The remaining notes are on the crystal's structure and ground state.", "Without spin–orbit coupling, the gap in r²SCAN+rVV10 of a compound of Pb, Bi or Po can be far wider than the real one, as it is in PbTe and Bi₂Te₃.", "With spin–orbit coupling a gap in r²SCAN+rVV10 is usually too narrow, so it needn't be nearer the real one than the gap without."], "structure": {"cell": {"a": 5.304, "b": 13.257, "c": 12.836}, "sites": [["Bi", "8f", 0, 0.144, 0.0605], ["Zr", "4c", 0, 0.8027, 0.25], ["S", "4c", 0, 0.2697, 0.25], ["S", "8f", 0, 0.0532, 0.6235], ["S", "8f", 0, 0.3106, 0.5859]], "relaxed_in": "r²SCAN+rVV10", "starting_structure": "a calculated one from the Alexandria database"}, "values": {"r²SCAN_gap_without_the_coupling_eV": 1.41, "r²SCAN_gap_with_the_coupling_eV": 1.14, "valence_top_at": "near k = (0.54, 0.21, 0)", "conduction_bottom_at": "near k = (0.56, 0, 0.5)", "valence_spin_splitting_meV": 0, "valence_spin_splitting_coefficient_α_eV_Å": 0, "conduction_spin_splitting_meV": 0, "conduction_spin_splitting_coefficient_α_eV_Å": 0}, "ground_state": {"method": "r²SCAN+rVV10", "program": "dft", "energy_above_hull_meV_per_atom": 120, "magnetic_order": "none"}, "notes_on_the_results": {"notes": ["Without the coupling, neither edge is a threefold level that lies clear of the other bands, so no split-off energy is given."]}, "run_times": {"this_property": ["r²SCAN single point, 2 runs (16 atoms): 10 s (24 k-points) and 17 s (80 k-points) on 4 vCPUs (AMD EPYC).", "r²SCAN single point with band energies (16 atoms, 24 k-points, bands at 50 k-points): 12 s on 16 vCPUs (AMD EPYC).", "r²SCAN single point with band energies, 4 runs (16 atoms, 24 k-points): from 14 s (bands at 10 k-points) to 18 s (bands at 15 k-points) on 4 vCPUs (AMD EPYC), summing to 64 s.", "r²SCAN+SOC single point with band energies (16 atoms, 24 k-points, with a search for the band edges over many further k-points): 16 s on 16 vCPUs (AMD EPYC).", "Together these used 14 vCPU-minutes."]}}